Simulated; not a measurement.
{"material": "amorphous Si₄₂Nb₃₂Ge₂₆ oxide", "nominal_atomic_percent": {"Ge": 8.23, "Nb": 10.13, "O": 68.35, "Si": 13.29}, "how_its_cells_were_made": "The learned potential PET-MAD-S 1.6 cooled 6 melts of about 98 atoms (starting temperature 3900 to 4300 K) at 85 to 94 K/ps, with its pressure corrected to DFT's, to 45% of their starting temperature, and then to 300 K in a few ps. VASP, in r²SCAN+rVV10 without spin, then relaxed each glass's atoms and volume at 0 K. Springs kept the hot anions from pairing. So fast a quench leaves more disorder than a real glass has, and the composition may really crystallise or unmix.", "cell": "Number 1 of 6. One cell's values scatter about the glass's.", "atoms_in_the_cell": {"Ge": 8, "Nb": 10, "O": 67, "Si": 13}, "structure": {"method": "A learned potential's quench, last relaxed in r²SCAN+rVV10 by our DFT code.", "cubic_cell_side_angstrom": 11.631, "positions_angstrom": {"Ge": [[3.25, 4.23, 7.6], [10.46, 2.52, 11.14], [7.84, 4.69, 5.5], [1.18, 11.03, 11.06], [1.87, 2.15, 0.18], [2.46, 4.98, 0.9], [10.85, 0.72, 7.65], [4.08, 6.09, 10.16]], "Nb": [[10.33, 0.32, 1.83], [4.62, 8.3, 3.77], [2.08, 1.37, 3.59], [1.31, 9.76, 7.86], [9.27, 11.11, 10.51], [11.04, 8.45, 4.85], [10.41, 2.68, 4.64], [10.92, 5.51, 2.23], [3.91, 4.64, 4.13], [1.88, 9.78, 2.28]], "O": [[10.76, 4.02, 3.35], [1.52, 2.08, 1.88], [11.18, 6.91, 3.27], [2.74, 0.36, 5.06], [9.92, 1.09, 6.12], [9.12, 8.21, 4.33], [9.69, 9.25, 10.25], [0.34, 1.62, 4.22], [2.74, 11.36, 2.58], [7.41, 10.85, 10.3], [3.03, 10.45, 7.13], [10.38, 2.14, 1.26], [6.58, 6.24, 8.31], [7.22, 8.74, 8.69], [7.75, 5.95, 4.31], [10.48, 6.79, 10.6], [1.71, 3.42, 7.82], [5.17, 0.08, 5.96], [0.12, 8.55, 8.85], [8.61, 3.27, 4.83], [0.92, 8.93, 3.65], [6.81, 1.88, 6.92], [8.03, 5.68, 10.44], [10.08, 4.15, 10.74], [3.23, 5.55, 8.73], [5.01, 10.11, 9.27], [3.3, 4.75, 5.97], [4.7, 7.69, 10.01], [4.05, 9.66, 4.87], [0.53, 2.47, 10.75], [2.94, 3.53, 0.04], [1.51, 9.61, 0.43], [9.44, 5.75, 1.09], [0.16, 11.01, 2.37], [9.62, 7.25, 8.24], [2.98, 5.17, 2.53], [11.18, 11.54, 11.5], [0.7, 5.14, 1.07], [11.32, 3.5, 6.02], [4.59, 3.13, 7.86], [10.81, 6.82, 5.9], [6.52, 8.23, 3.7], [3.51, 8.65, 2.31], [9.26, 1.44, 10.53], [11.23, 5.12, 7.98], [0.51, 11.43, 7.03], [9.01, 11.05, 0.96], [7.01, 3.74, 8.81], [6.96, 11.12, 7.79], [9.54, 0.84, 3.66], [8.92, 5.17, 6.79], [0.58, 8.93, 6.24], [3.12, 2.82, 3.97], [5.0, 8.19, 7.46], [3.03, 6.27, 11.54], [7.25, 7.72, 6.19], [9.86, 11.36, 8.68], [5.53, 4.23, 3.74], [11.01, 2.36, 8.29], [6.34, 4.34, 6.3], [7.74, 11.48, 5.36], [2.45, 0.57, 11.4], [10.25, 10.28, 5.04], [4.17, 6.71, 4.41], [2.66, 8.67, 8.76], [1.15, 10.96, 9.37], [5.48, 5.09, 10.45]], "Si": [[6.61, 10.21, 9.05], [6.55, 7.7, 7.65], [9.33, 11.57, 5.05], [9.5, 5.6, 11.08], [10.17, 6.12, 7.21], [4.25, 8.73, 8.83], [3.73, 10.98, 5.82], [10.4, 7.99, 9.48], [6.81, 5.19, 9.52], [0.13, 3.63, 7.61], [6.18, 3.25, 7.49], [7.7, 7.56, 4.64], [6.66, 0.34, 6.48]]}}, "density": {"method": "The volume that VASP's r²SCAN+rVV10 gave after the learned potential's quench.", "known_error": "It was 4% from the measured density (root mean square) in 45 oxide glasses and dense films.", "g_per_cm3": 3.11}, "thermal_conductivity": {"method": "Calculated by the harmonic theory of Allen and Feldman, in r²SCAN+rVV10 without spin, by our plane-wave PAW DFT code. That relaxed the cell's atoms again at its volume, to 0.003 eV/Å, and found its force constants by perturbation theory, at 500 eV and Γ. They were interpolated to 4×4×4 wavevectors, with the long-ranged forces of the Born charges. A mode's diffusivity sums its couplings to the others by the heat flux, and we gave that sum's delta function a Gaussian's standard deviation of 1.3 meV, which is four spacings of the lower half of the modes. The modes have Bose–Einstein statistics, and the structure is frozen at every temperature. Anharmonicity, the long free paths of sound waves, any electrons' heat and a film's interfaces are left out.", "known_error": "It usually reads low, and it failed its check on films. For about 55 bulk oxide glasses at room temperature, it gave a median 0.8 of the measured value, and 0.65 to 1.1 for eight in ten. About a quarter of those were measured as diffusivities, which we multiplied by our own heat capacities. For 19 oxide and nitride films the median was 0.8 too, but that range was 0.5 to 1.6, and it predicted the changes between one laboratory's films no better than assuming none. In–Zn and In–Ga–Zn oxides read 0.45 to 0.75, and no oxide of Hf or Zr could be checked. Other temperatures are nearly unchecked, and the cold values can be much lower still, as Si₃N₄'s was at 100 K.", "cautions": ["Some of these results are doubtful; see the notes after them."], "at_300_k_w_per_m_k": 0.702, "along_x_y_and_z_at_300_k_w_per_m_k": [0.682, 0.768, 0.656], "by_temperature_w_per_m_k": {"100 K": 0.415, "150 K": 0.534, "200 K": 0.61, "250 K": 0.663, "300 K": 0.702, "400 K": 0.755, "500 K": 0.788, "600 K": 0.81}, "notes_on_the_results": {"cautions": ["In this cell, some interpolated modes away from Γ are imaginary, and are left out."]}}, "dielectric_response": {"method": "Perturbation theory in r²SCAN+rVV10 by our DFT code, on a shifted 2×2×2 mesh, with the ions' part from the harmonic modes at Γ. One soft mode can dominate that part in a cell.", "known_error": "These weren't themselves checked against measurements. In 356 oxide cells both constants were a median 2% above those of a method in VASP, whose static constant erred by about 25% against measured oxides. That one was 1.6 to 1.8 times too high for five of nine films with much La or Zr, and only 0.4 to 0.6 of the four highest measured constants, those of Nb₂O₅, SrTa₂O₆, LaLuO₃ and a bismuth borate.", "electronic_dielectric_constant": 2.84, "static_dielectric_constant": 7.89, "mean_born_charges_e": {"Ge": 3.43, "Nb": 5.36, "O": -1.91, "Si": 3.62}}, "run_times": ["r²SCAN+rVV10 relaxation, perturbation theory with a field and Allen–Feldman sums in our DFT code (98 atoms): 623 s on 16 vCPUs (AMD EPYC)."]}